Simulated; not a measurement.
{"pair": "Kr–Rh", "atomic_numbers": [36, 45], "series": ["Short-range repulsion between Kr and another atom", "Short-range repulsion between Rh and another atom"], "about": "The energy of two neutral atoms as they're pushed together, over that of the separate atoms in the same method. It sets how an ion scatters and slows in plasma etching, sputtering and implantation. Each value is that of the lowest electronic state found with the nuclei at rest. A real collision can be too fast to stay in that state, and can eject electrons, and in a solid the neighbours change the last few eV.", "method": "All-electron calculations in PySCF, spin-unrestricted, with scalar relativity (spin-free X2C), Gaussian nuclei, density fitting and no spin–orbit coupling. The basis is Dyall's uncontracted all-electron triple-zeta one, to which we added even-tempered diffuse functions, and d and f functions in its gaps. It has no counterpoise correction. Of the functionals, r²SCAN is the main one, and only ωB97M-V has a term for dispersion.", "search": "At each distance r²SCAN searched the spins and the numbers of filled σ, π, δ and φ orbitals, in the like double-zeta basis, with real orbitals and the symmetry C2v. It moved one electron at a time, tried the neighbouring distances' configurations and orbitals, and tried opposite spins on the two atoms. The other methods ranked up to twelve of its configurations within 2 eV of its lowest, in that basis. Its own lowest few and each of theirs were then run in the triple-zeta basis, where each method gives its lowest. They all start from r²SCAN's orbitals, so they can miss a state that it puts higher or lacks, as where Hartree–Fock would part the two spins further, or slide into another of the same symmetry. No solution's stability was tested, so one may be a saddle point, and too high. For each free atom, up to eight within 2 eV were run in every method. A d-block atom was also run from every high-spin filling of its s and d orbitals, and of their hybrids. Under about 100 eV, Hartree–Fock then made a like search of its own for the pair, and gives the lower of its two results. MP2 and CCSD(T) weren't run on that search's states.", "correlated_methods": "CCSD(T) is unrestricted MP2 in the triple-zeta basis, plus the difference between CCSD(T) and MP2 in the double-zeta one, without its highest empty orbitals. For the pair it's the lowest over the configurations that are lowest in r²SCAN, ωB97M-V or MP2. A run with an amplitude over 0.6 has broken down, and isn't counted, for the pair or for an atom. CCSD(T) also needs the same Hartree–Fock determinant in both bases. So under 100 eV it isn't given where a jump in the difference between their MP2 correlation energies suggests otherwise, as at about 0.2% of points. MP2 and CCSD(T) correlate the outer 35 of the 81 electrons, and are given only at distances where a gap still lies between those and the rest. In MP2 tests of four heavy pairs that freeze shallow shells, that raised the repulsion by up to 4% at 20 to 110 eV, and by up to 16% at a few eV.", "formulas": "ZBL, Kr–C and Molière aren't calculations of this pair. They're the general screened Coulomb formulas that simulators of sputtering and implantation use, with the last two on Firsov's screening length, as in SDTrimSP's manual (Mutzke et al., report IPP 2019-02).", "numerical_checks": "A sample of 89 pairs was searched again, about twice as widely. Atoms with open d shells are the hardest to search, and there is one such atom in 39 of those pairs, and two in 14. Of the sample's 1845 distances, the second search was over 0.05 eV lower at 5 (at worst by 0.08 eV, for Mg–La at 2.2 Å, or 4% of its energy of 2.11 eV), and the first at 4 (at worst by 0.12 eV, for Br–Zr at 2 Å, or 7.1% of its energy of -1.67 eV). At 24 test geometries of 12 pairs, a much finer grid, exact integrals on the same density, and dropping fewer nearly dependent functions each moved r²SCAN's repulsion by at most 0.004 eV, and at most 0.7%.", "lab_check": "This sort of pair hasn't been checked against measurements, which we have only for pairs of noble gases. Pairs of noble gases missed our check against 26 curves of 14 pairs, which were fitted to the scattering of fast beams between 1954 and 1974, and mostly come from one review (Leonas, Sov. Phys. Usp. 15, 266 (1973)). At the middles of those curves, from 0.4 to 78 eV, r²SCAN's closest approach is off by a mean 5.4% (the mark was 5%, the signed mean is +3.7% and the worst 13%), CCSD(T)'s by 5.4% and the ZBL formula's by 9.7%. In its changes between pairs, of a mean 0.61 Å, r²SCAN is off by 21% (the mark was a third), with the right sign in 219 of the 222 over 0.1 Å.", "doubts": ["Some of these results are doubtful; see the notes after them."], "free_atoms_in_r²SCAN": {"Kr": {"spin": 0, "highest_filled_level_eV": -9.65}, "Rh": {"spin": 3, "highest_filled_level_eV": -4.94, "spin_in_other_methods": {"LDA": 1, "MP2": 1}}}, "energies_eV": [{"distance_Å": 0.3, "r²SCAN": 9879.1, "LDA": 9853.8, "PBE0": 9873.1, "ωB97M-V": 9878.7, "Hartree–Fock": 9892.3, "ZBL": 10065.8, "Kr–C": 9663.6, "Molière": 10211.9}, {"distance_Å": 0.35, "r²SCAN": 6643.9, "LDA": 6623.5, "PBE0": 6639.4, "ωB97M-V": 6644.2, "Hartree–Fock": 6653.8, "ZBL": 6753.7, "Kr–C": 6483.8, "Molière": 7161.5}, {"distance_Å": 0.4, "r²SCAN": 4706.0, "LDA": 4688.9, "PBE0": 4702.7, "ωB97M-V": 4706.4, "Hartree–Fock": 4717.1, "ZBL": 4689.4, "Kr–C": 4491.0, "Molière": 5180.5}, {"distance_Å": 0.45, "r²SCAN": 3344.9, "LDA": 3331.7, "PBE0": 3342.4, "ωB97M-V": 3345.2, "Hartree–Fock": 3352.0, "MP2": 3346.2, "CCSD(T)": 3347.5, "ZBL": 3346.7, "Kr–C": 3191.5, "Molière": 3831.3}, {"distance_Å": 0.5, "r²SCAN": 2386.1, "LDA": 2375.4, "PBE0": 2384.3, "ωB97M-V": 2386.5, "Hartree–Fock": 2391.5, "MP2": 2385.9, "ZBL": 2442.5, "Kr–C": 2316.9, "Molière": 2879.9}, {"distance_Å": 0.6, "r²SCAN": 1315.4, "LDA": 1307.4, "PBE0": 1314.5, "ωB97M-V": 1316.0, "Hartree–Fock": 1320.4, "MP2": 1314.7, "CCSD(T)": 1315.8, "ZBL": 1370.7, "Kr–C": 1285.2, "Molière": 1684.2}, {"distance_Å": 0.7, "r²SCAN": 787.1, "LDA": 780.6, "PBE0": 786.6, "ωB97M-V": 787.7, "Hartree–Fock": 792.6, "MP2": 786.4, "CCSD(T)": 787.7, "ZBL": 810.6, "Kr–C": 751.5, "Molière": 1016.7}, {"distance_Å": 0.8, "r²SCAN": 487.9, "LDA": 482.5, "PBE0": 487.7, "ωB97M-V": 488.6, "Hartree–Fock": 493.6, "MP2": 487.2, "CCSD(T)": 488.7, "ZBL": 498.5, "Kr–C": 456.9, "Molière": 627.3}, {"distance_Å": 0.9, "r²SCAN": 302.9, "LDA": 298.3, "PBE0": 302.8, "ωB97M-V": 303.6, "Hartree–Fock": 308.4, "MP2": 301.8, "CCSD(T)": 303.5, "ZBL": 316.0, "Kr–C": 285.8, "Molière": 393.3}, {"distance_Å": 1.0, "r²SCAN": 187.6, "LDA": 183.8, "PBE0": 187.5, "ωB97M-V": 188.1, "Hartree–Fock": 192.4, "MP2": 186.4, "CCSD(T)": 188.0, "ZBL": 205.4, "Kr–C": 182.7, "Molière": 249.8}, {"distance_Å": 1.1, "r²SCAN": 117.7, "LDA": 114.5, "PBE0": 117.6, "ωB97M-V": 118.1, "Hartree–Fock": 122.0, "MP2": 116.6, "CCSD(T)": 118.0, "ZBL": 136.5, "Kr–C": 118.7, "Molière": 160.2}, {"distance_Å": 1.2, "r²SCAN": 74.8, "LDA": 71.83, "PBE0": 74.79, "ωB97M-V": 75.28, "Hartree–Fock": 79.31, "MP2": 73.53, "CCSD(T)": 75.07, "ZBL": 92.48, "Kr–C": 78.13, "Molière": 103.6}, {"distance_Å": 1.3, "r²SCAN": 48.06, "LDA": 45.37, "PBE0": 48.07, "ωB97M-V": 48.45, "Hartree–Fock": 52.39, "MP2": 46.84, "CCSD(T)": 48.28, "ZBL": 63.76, "Kr–C": 51.92, "Molière": 67.49}, {"distance_Å": 1.4, "r²SCAN": 31.1, "LDA": 28.63, "PBE0": 31.1, "ωB97M-V": 31.4, "Hartree–Fock": 35.19, "MP2": 29.95, "CCSD(T)": 31.27, "ZBL": 44.67, "Kr–C": 34.77, "Molière": 44.22}, {"distance_Å": 1.5, "r²SCAN": 20.14, "LDA": 17.86, "PBE0": 20.14, "ωB97M-V": 20.35, "Hartree–Fock": 23.96, "MP2": 19.1, "CCSD(T)": 20.28, "ZBL": 31.77, "Kr–C": 23.43, "Molière": 29.12}, {"distance_Å": 1.6, "r²SCAN": 12.99, "LDA": 10.91, "PBE0": 13.0, "ωB97M-V": 13.12, "Hartree–Fock": 16.41, "MP2": 12.05, "CCSD(T)": 13.1, "ZBL": 22.89, "Kr–C": 15.88, "Molière": 19.26}, {"distance_Å": 1.8, "r²SCAN": 5.111, "LDA": 3.495, "PBE0": 5.08, "ωB97M-V": 4.988, "Hartree–Fock": 7.774, "MP2": 4.289, "CCSD(T)": 5.108, "ZBL": 12.32, "Kr–C": 7.381, "Molière": 8.525}, {"distance_Å": 2.0, "r²SCAN": 1.779, "LDA": 0.391, "PBE0": 1.74, "ωB97M-V": 1.512, "Hartree–Fock": 4.052, "MP2": 1.328, "CCSD(T)": 1.773, "ZBL": 6.893, "Kr–C": 3.478, "Molière": 3.82}, {"distance_Å": 2.2, "r²SCAN": 0.581, "LDA": -0.627, "PBE0": 0.527, "ωB97M-V": 0.193, "Hartree–Fock": 2.135, "MP2": -0.088, "ZBL": 3.979, "Kr–C": 1.656, "Molière": 1.729}, {"distance_Å": 2.4, "r²SCAN": 0.25, "LDA": -0.803, "PBE0": 0.184, "ωB97M-V": -0.226, "Hartree–Fock": 1.13, "MP2": -0.402, "CCSD(T)": 0.067, "ZBL": 2.352, "Kr–C": 0.796, "Molière": 0.789}, {"distance_Å": 2.6, "r²SCAN": 0.168, "LDA": -0.686, "PBE0": 0.139, "ωB97M-V": -0.299, "Hartree–Fock": 0.648, "MP2": -0.361, "CCSD(T)": 0.053, "ZBL": 1.416, "Kr–C": 0.385, "Molière": 0.363}, {"distance_Å": 2.8, "r²SCAN": 0.034, "LDA": -0.511, "PBE0": 0.119, "ωB97M-V": -0.26, "Hartree–Fock": 0.403, "MP2": 0.096, "CCSD(T)": 0.096, "ZBL": 0.864, "Kr–C": 0.187, "Molière": 0.168}, {"distance_Å": 3.0, "r²SCAN": -0.017, "LDA": -0.369, "PBE0": 0.054, "ωB97M-V": -0.198, "Hartree–Fock": 0.266, "MP2": -0.137, "CCSD(T)": 0.032, "ZBL": 0.533, "Kr–C": 0.092, "Molière": 0.078}], "closest_approach": {"about": "The turning point of a head-on collision with that energy in the centre-of-mass frame, by interpolating each method's energies.", "values": [{"energy_eV": 1, "distance_Å": {"r²SCAN": 2.1, "LDA": 1.939, "PBE0": 2.092, "ωB97M-V": 2.055, "Hartree–Fock": 2.442, "MP2": 2.032, "CCSD(T)": 2.075, "ZBL": 2.74, "Kr–C": 2.337, "Molière": 2.339}, "formulas'_errors_in_%_of_r²SCAN's_distance": {"ZBL": 30.5, "Kr–C": 11.3, "Molière": 11.4}, "of_the_methods_but_Hartree–Fock": {"spread_in_%_of_r²SCAN's_distance": 7.6, "against_ZBL": "all stop the atoms closer together"}}, {"energy_eV": 3, "distance_Å": {"r²SCAN": 1.903, "LDA": 1.822, "PBE0": 1.901, "ωB97M-V": 1.891, "Hartree–Fock": 2.094, "MP2": 1.868, "CCSD(T)": 1.906, "ZBL": 2.306, "Kr–C": 2.04, "Molière": 2.061}, "formulas'_errors_in_%_of_r²SCAN's_distance": {"ZBL": 21.2, "Kr–C": 7.2, "Molière": 8.3}, "of_the_methods_but_Hartree–Fock": {"spread_in_%_of_r²SCAN's_distance": 4.4, "against_ZBL": "all stop the atoms closer together"}}, {"energy_eV": 10, "distance_Å": {"r²SCAN": 1.658, "LDA": 1.617, "PBE0": 1.657, "ωB97M-V": 1.659, "Hartree–Fock": 1.73, "MP2": 1.638, "CCSD(T)": 1.659, "ZBL": 1.87, "Kr–C": 1.72, "Molière": 1.761}, "formulas'_errors_in_%_of_r²SCAN's_distance": {"ZBL": 12.8, "Kr–C": 3.8, "Molière": 6.2}, "of_the_methods_but_Hartree–Fock": {"spread_in_%_of_r²SCAN's_distance": 2.5, "against_ZBL": "all stop the atoms closer together"}}, {"energy_eV": 30, "distance_Å": {"r²SCAN": 1.408, "LDA": 1.39, "PBE0": 1.408, "ωB97M-V": 1.411, "Hartree–Fock": 1.441, "MP2": 1.4, "CCSD(T)": 1.41, "ZBL": 1.517, "Kr–C": 1.437, "Molière": 1.493}, "formulas'_errors_in_%_of_r²SCAN's_distance": {"ZBL": 7.7, "Kr–C": 2.1, "Molière": 6.0}, "of_the_methods_but_Hartree–Fock": {"spread_in_%_of_r²SCAN's_distance": 1.5, "against_ZBL": "all stop the atoms closer together"}}, {"energy_eV": 100, "distance_Å": {"r²SCAN": 1.136, "LDA": 1.129, "PBE0": 1.136, "ωB97M-V": 1.137, "Hartree–Fock": 1.146, "MP2": 1.133, "CCSD(T)": 1.136, "ZBL": 1.18, "Kr–C": 1.141, "Molière": 1.208}, "formulas'_errors_in_%_of_r²SCAN's_distance": {"ZBL": 3.9, "Kr–C": 0.4, "Molière": 6.4}, "of_the_methods_but_Hartree–Fock": {"spread_in_%_of_r²SCAN's_distance": 0.7, "against_ZBL": "all stop the atoms closer together"}}, {"energy_eV": 300, "distance_Å": {"r²SCAN": 0.902, "LDA": 0.899, "PBE0": 0.902, "ωB97M-V": 0.902, "Hartree–Fock": 0.906, "MP2": 0.901, "CCSD(T)": 0.902, "ZBL": 0.912, "Kr–C": 0.889, "Molière": 0.959}, "formulas'_errors_in_%_of_r²SCAN's_distance": {"ZBL": 1.1, "Kr–C": -1.4, "Molière": 6.4}, "of_the_methods_but_Hartree–Fock": {"spread_in_%_of_r²SCAN's_distance": 0.4, "against_ZBL": "all stop the atoms closer together"}}, {"energy_eV": 1000, "distance_Å": {"r²SCAN": 0.652, "LDA": 0.651, "PBE0": 0.652, "ωB97M-V": 0.652, "Hartree–Fock": 0.653, "MP2": 0.652, "CCSD(T)": 0.652, "ZBL": 0.659, "Kr–C": 0.646, "Molière": 0.703}, "formulas'_errors_in_%_of_r²SCAN's_distance": {"ZBL": 1.1, "Kr–C": -1.0, "Molière": 7.9}, "of_the_methods_but_Hartree–Fock": {"spread_in_%_of_r²SCAN's_distance": 0.2, "against_ZBL": "all stop the atoms closer together"}}, {"energy_eV": 3000, "distance_Å": {"r²SCAN": 0.4659, "LDA": 0.4653, "PBE0": 0.4658, "ωB97M-V": 0.4659, "Hartree–Fock": 0.4662, "MP2": 0.4656, "CCSD(T)": 0.4657, "ZBL": 0.467, "Kr–C": 0.4594, "Molière": 0.4927}, "formulas'_errors_in_%_of_r²SCAN's_distance": {"ZBL": 0.2, "Kr–C": -1.4, "Molière": 5.7}, "of_the_methods_but_Hartree–Fock": {"spread_in_%_of_r²SCAN's_distance": 0.1, "against_ZBL": "all stop the atoms closer together"}}]}, "momentum_transfer_cross_section": {"about": "The classical scattering integral of 1 − cos θ over the impact area, at that energy in the centre-of-mass frame, by our own quadrature. A calculated curve counts only where it's positive, so the pair's attraction is left out. The nuclear stopping is the energy that the moving atom loses to one at rest, integrated over the impact area, and so is that area times half its loss in a head-on collision. It's for the elements' mean masses, and leaves out electronic stopping.", "values": [{"energy_eV": 100, "area_Å²": {"r²SCAN": 4.63, "LDA": 4.57, "PBE0": 4.63, "ωB97M-V": 4.65, "Hartree–Fock": 4.72, "MP2": 4.6, "CCSD(T)": 4.64, "ZBL": 5.08, "Kr–C": 4.71, "Molière": 5.21}, "formulas'_errors_in_%_of_r²SCAN's_area": {"ZBL": 9.8, "Kr–C": 1.8, "Molière": 12.6}, "nuclear_stopping": {"Kr on Rh": {"energy_in_the_laboratory_eV": 181, "eV_Å²": {"r²SCAN": 415.0, "ZBL": 456.0}}, "Rh on Kr": {"energy_in_the_laboratory_eV": 223, "eV_Å²": {"r²SCAN": 510.0, "ZBL": 560.0}}}}, {"energy_eV": 300, "area_Å²": {"r²SCAN": 2.99, "LDA": 2.97, "PBE0": 2.99, "ωB97M-V": 3.0, "Hartree–Fock": 3.02, "MP2": 2.99, "CCSD(T)": 3.0, "ZBL": 3.11, "Kr–C": 2.95, "Molière": 3.39}, "formulas'_errors_in_%_of_r²SCAN's_area": {"ZBL": 3.8, "Kr–C": -1.4, "Molière": 13.1}, "nuclear_stopping": {"Kr on Rh": {"energy_in_the_laboratory_eV": 544, "eV_Å²": {"r²SCAN": 806.0, "ZBL": 837.0}}, "Rh on Kr": {"energy_in_the_laboratory_eV": 668, "eV_Å²": {"r²SCAN": 990.0, "ZBL": 1030.0}}}}, {"energy_eV": 1000, "area_Å²": {"r²SCAN": 1.67, "LDA": 1.66, "PBE0": 1.67, "ωB97M-V": 1.67, "Hartree–Fock": 1.67, "MP2": 1.67, "CCSD(T)": 1.67, "ZBL": 1.68, "Kr–C": 1.62, "Molière": 1.91}, "formulas'_errors_in_%_of_r²SCAN's_area": {"ZBL": 1.0, "Kr–C": -3.1, "Molière": 14.7}, "nuclear_stopping": {"Kr on Rh": {"energy_in_the_laboratory_eV": 1814, "eV_Å²": {"r²SCAN": 1500.0, "ZBL": 1510.0}}, "Rh on Kr": {"energy_in_the_laboratory_eV": 2228, "eV_Å²": {"r²SCAN": 1840.0, "ZBL": 1860.0}}}}, {"energy_eV": 3000, "area_Å²": {"r²SCAN": 0.868, "LDA": 0.866, "PBE0": 0.868, "ωB97M-V": 0.868, "Hartree–Fock": 0.869, "MP2": 0.868, "ZBL": 0.882, "Kr–C": 0.851, "Molière": 1.0}, "formulas'_errors_in_%_of_r²SCAN's_area": {"ZBL": 1.6, "Kr–C": -1.9, "Molière": 15.3}, "nuclear_stopping": {"Kr on Rh": {"energy_in_the_laboratory_eV": 5443, "eV_Å²": {"r²SCAN": 2340.0, "ZBL": 2380.0}}, "Rh on Kr": {"energy_in_the_laboratory_eV": 6684, "eV_Å²": {"r²SCAN": 2870.0, "ZBL": 2920.0}}}}]}, "electronic_states": {"about": "In r²SCAN. The screening is the energy as a share of the bare nuclei's repulsion. The spin is the excess of electrons with one spin over those with the other, or 2S. Where S² is well over S(S + 1), the determinant mixes several spin states, and its spin needn't be the true ground state's. Other methods' spins are given where their lowest configuration's differs. A dipole is positive if the second atom's end is. The next configuration's energy is over the lowest's, and is given only where one that was run lies within 1 eV. It has to differ in its numbers of σ, π, δ or φ electrons, or of doubly filled orbitals.", "values": [{"distance_Å": 0.3, "screening": 0.127, "electrons": "30 σ, 36 π, 12 δ, 3 φ", "spin": 1, "S²": 0.75, "highest_filled_level_eV": -2.61, "dipole_D": -2.49, "starts_tried": 15}, {"distance_Å": 0.35, "screening": 0.0997, "electrons": "31 σ, 36 π, 12 δ, 2 φ", "spin": 1, "S²": 1.75, "highest_filled_level_eV": -2.2, "dipole_D": 5.0, "spin_in_other_methods": {"LDA": 3, "PBE0": 3, "ωB97M-V": 3, "Hartree–Fock": 3}, "next_configuration_eV": 0.25, "starts_tried": 19}, {"distance_Å": 0.4, "screening": 0.0807, "electrons": "32 σ, 36 π, 12 δ, 1 φ", "spin": 1, "S²": 0.75, "highest_filled_level_eV": -3.63, "dipole_D": -0.12, "starts_tried": 17}, {"distance_Å": 0.45, "screening": 0.0645, "electrons": "33 σ, 36 π, 12 δ", "spin": 1, "S²": 0.75, "highest_filled_level_eV": -2.29, "dipole_D": 1.95, "next_configuration_eV": 0.93, "starts_tried": 11}, {"distance_Å": 0.5, "screening": 0.0511, "electrons": "33 σ, 36 π, 12 δ", "spin": 1, "S²": 0.75, "highest_filled_level_eV": -2.4, "dipole_D": 0.63, "starts_tried": 9}, {"distance_Å": 0.6, "screening": 0.0338, "electrons": "33 σ, 36 π, 12 δ", "spin": 1, "S²": 0.75, "highest_filled_level_eV": -2.85, "dipole_D": 0.44, "starts_tried": 8}, {"distance_Å": 0.7, "screening": 0.0236, "electrons": "33 σ, 36 π, 12 δ", "spin": 1, "S²": 0.75, "highest_filled_level_eV": -3.19, "dipole_D": 0.23, "starts_tried": 6}, {"distance_Å": 0.8, "screening": 0.0167, "electrons": "33 σ, 36 π, 12 δ", "spin": 1, "S²": 0.75, "highest_filled_level_eV": -4.04, "dipole_D": -1.03, "starts_tried": 5}, {"distance_Å": 0.9, "screening": 0.0117, "electrons": "33 σ, 36 π, 12 δ", "spin": 1, "S²": 0.75, "highest_filled_level_eV": -5.25, "dipole_D": -0.73, "starts_tried": 6}, {"distance_Å": 1.0, "screening": 0.00804, "electrons": "33 σ, 36 π, 12 δ", "spin": 1, "S²": 0.75, "highest_filled_level_eV": -5.68, "dipole_D": 0.12, "starts_tried": 6}, {"distance_Å": 1.1, "screening": 0.00555, "electrons": "33 σ, 36 π, 12 δ", "spin": 1, "S²": 0.76, "highest_filled_level_eV": -5.56, "dipole_D": 0.79, "next_configuration_eV": 0.18, "starts_tried": 6}, {"distance_Å": 1.2, "screening": 0.00385, "electrons": "34 σ, 35 π, 12 δ", "spin": 1, "S²": 0.75, "highest_filled_level_eV": -5.38, "dipole_D": 0.68, "next_configuration_eV": 0.48, "starts_tried": 8}, {"distance_Å": 1.3, "screening": 0.00268, "electrons": "34 σ, 35 π, 12 δ", "spin": 1, "S²": 0.75, "highest_filled_level_eV": -5.17, "dipole_D": 0.9, "next_configuration_eV": 0.79, "starts_tried": 10}, {"distance_Å": 1.4, "screening": 0.00187, "electrons": "34 σ, 35 π, 12 δ", "spin": 1, "S²": 0.75, "highest_filled_level_eV": -5.04, "dipole_D": 0.9, "next_configuration_eV": 0.81, "starts_tried": 11}, {"distance_Å": 1.5, "screening": 0.00129, "electrons": "34 σ, 35 π, 12 δ", "spin": 1, "S²": 0.76, "highest_filled_level_eV": -4.95, "dipole_D": 0.79, "next_configuration_eV": 0.67, "starts_tried": 13}, {"distance_Å": 1.6, "screening": 0.000891, "electrons": "34 σ, 35 π, 12 δ", "spin": 1, "S²": 0.76, "highest_filled_level_eV": -4.86, "dipole_D": 0.63, "next_configuration_eV": 0.34, "starts_tried": 17}, {"distance_Å": 1.8, "screening": 0.000394, "electrons": "34 σ, 36 π, 11 δ", "spin": 1, "S²": 0.75, "highest_filled_level_eV": -4.84, "dipole_D": 0.69, "next_configuration_eV": 0.19, "starts_tried": 21}, {"distance_Å": 2.0, "screening": 0.000153, "electrons": "34 σ, 36 π, 11 δ", "spin": 1, "S²": 0.76, "highest_filled_level_eV": -4.28, "dipole_D": 0.21, "next_configuration_eV": 0.36, "starts_tried": 19}, {"distance_Å": 2.2, "screening": 5.48e-05, "electrons": "34 σ, 36 π, 11 δ", "spin": 1, "S²": 0.77, "highest_filled_level_eV": -3.87, "dipole_D": -0.16, "spin_in_other_methods": {"Hartree–Fock": 3}, "next_configuration_eV": 0.33, "starts_tried": 15}, {"distance_Å": 2.4, "screening": 2.58e-05, "electrons": "34 σ, 36 π, 11 δ", "spin": 1, "S²": 0.92, "highest_filled_level_eV": -3.69, "dipole_D": -0.56, "spin_in_other_methods": {"Hartree–Fock": 3}, "next_configuration_eV": 0.25, "starts_tried": 19}, {"distance_Å": 2.6, "screening": 1.87e-05, "electrons": "34 σ, 36 π, 11 δ", "spin": 3, "S²": 3.75, "highest_filled_level_eV": -4.22, "dipole_D": -2.24, "spin_in_other_methods": {"LDA": 1, "PBE0": 1, "ωB97M-V": 1, "MP2": 1, "CCSD(T)": 1}, "next_configuration_eV": 0.04, "starts_tried": 25}, {"distance_Å": 2.8, "screening": 4.09e-06, "electrons": "34 σ, 36 π, 11 δ", "spin": 3, "S²": 3.75, "highest_filled_level_eV": -4.4, "dipole_D": -1.82, "spin_in_other_methods": {"LDA": 1, "ωB97M-V": 1}, "next_configuration_eV": 0.1, "starts_tried": 23}, {"distance_Å": 3.0, "screening": -2.16e-06, "electrons": "34 σ, 36 π, 11 δ", "spin": 3, "S²": 3.75, "highest_filled_level_eV": -4.55, "dipole_D": -1.41, "spin_in_other_methods": {"LDA": 1, "ωB97M-V": 1, "MP2": 1}, "next_configuration_eV": 0.07, "starts_tried": 22}]}, "convergence_with_the_basis": [{"distance_Å": 0.45, "r²SCAN_eV": {"double_zeta": 3370.1, "triple_zeta": 3344.9, "quadruple_zeta": 3341.9}, "triple_over_quadruple_in_%": 0.1}, {"distance_Å": 0.9, "r²SCAN_eV": {"double_zeta": 304.8, "triple_zeta": 302.9, "quadruple_zeta": 301.9}, "triple_over_quadruple_in_%": 0.3}, {"distance_Å": 1.4, "r²SCAN_eV": {"double_zeta": 31.66, "triple_zeta": 31.1, "quadruple_zeta": 30.98}, "triple_over_quadruple_in_%": 0.4}, {"distance_Å": 2.0, "r²SCAN_eV": {"double_zeta": 1.78, "triple_zeta": 1.779, "quadruple_zeta": 1.764}, "triple_over_quadruple_in_%": 0.8}], "against_VASP": {"about": "How close VASP's PAW files can come. These are other runs than those above: r²SCAN without spin and with Fermi smearing of 0.3 eV, for the pair and its atoms, so that both codes treat spin and occupations alike. The values are free energies. VASP had its PBE-made files, a cubic box of 11 Å and the stated cutoff. Its error is against PySCF with all electrons, and includes those of its frozen cores, its overlapping spheres, its cutoff and its box, and that of PySCF's basis. The box's reached 3.5% in tests with Cs, at 3 eV. VASP's error is given as a percentage only where the all-electron repulsion is over 3 eV. A null is a run that didn't converge or finish, as VASP's may not where its spheres overlap far.", "values": [{"distance_Å": 1.0, "all_electrons_eV": 187.3, "VASP_eV": {"Kr and Rh at 400 eV": 147.9, "Kr and Rh_pv at 400 eV": 185.9, "Kr_GW and Rh_sv_GW at 900 eV": 155.1}, "error_in_%": {"Kr and Rh at 400 eV": -21.0, "Kr and Rh_pv at 400 eV": -0.7, "Kr_GW and Rh_sv_GW at 900 eV": -17.2}}, {"distance_Å": 1.1, "all_electrons_eV": 117.1, "VASP_eV": {"Kr and Rh at 400 eV": 105.4, "Kr and Rh_pv at 400 eV": 125.0, "Kr_GW and Rh_sv_GW at 900 eV": 100.9}, "error_in_%": {"Kr and Rh at 400 eV": -10.0, "Kr and Rh_pv at 400 eV": 6.8, "Kr_GW and Rh_sv_GW at 900 eV": -13.8}}, {"distance_Å": 1.2, "all_electrons_eV": 74.16, "VASP_eV": {"Kr and Rh at 400 eV": 73.9, "Kr and Rh_pv at 400 eV": 83.06, "Kr_GW and Rh_sv_GW at 900 eV": 66.71}, "error_in_%": {"Kr and Rh at 400 eV": -0.4, "Kr and Rh_pv at 400 eV": 12.0, "Kr_GW and Rh_sv_GW at 900 eV": -10.0}}, {"distance_Å": 1.3, "all_electrons_eV": 47.45, "VASP_eV": {"Kr and Rh at 400 eV": 50.22, "Kr and Rh_pv at 400 eV": 54.15, "Kr_GW and Rh_sv_GW at 900 eV": 44.47}, "error_in_%": {"Kr and Rh at 400 eV": 5.8, "Kr and Rh_pv at 400 eV": 14.1, "Kr_GW and Rh_sv_GW at 900 eV": -6.3}}, {"distance_Å": 1.4, "all_electrons_eV": 30.49, "VASP_eV": {"Kr and Rh at 400 eV": 33.05, "Kr and Rh_pv at 400 eV": 34.64, "Kr_GW and Rh_sv_GW at 900 eV": 29.6}, "error_in_%": {"Kr and Rh at 400 eV": 8.4, "Kr and Rh_pv at 400 eV": 13.6, "Kr_GW and Rh_sv_GW at 900 eV": -2.9}}, {"distance_Å": 1.5, "all_electrons_eV": 19.52, "VASP_eV": {"Kr and Rh at 400 eV": 21.17, "Kr and Rh_pv at 400 eV": 21.78, "Kr_GW and Rh_sv_GW at 900 eV": 19.43}, "error_in_%": {"Kr and Rh at 400 eV": 8.4, "Kr and Rh_pv at 400 eV": 11.6, "Kr_GW and Rh_sv_GW at 900 eV": -0.5}}, {"distance_Å": 1.6, "all_electrons_eV": 12.33, "VASP_eV": {"Kr and Rh at 400 eV": 13.25, "Kr and Rh_pv at 400 eV": 13.46, "Kr_GW and Rh_sv_GW at 900 eV": 12.46}, "error_in_%": {"Kr and Rh at 400 eV": 7.5, "Kr and Rh_pv at 400 eV": 9.1, "Kr_GW and Rh_sv_GW at 900 eV": 1.0}}, {"distance_Å": 1.8, "all_electrons_eV": 4.525, "VASP_eV": {"Kr and Rh at 400 eV": 4.809, "Kr and Rh_pv at 400 eV": 4.804, "Kr_GW and Rh_sv_GW at 900 eV": 4.599}, "error_in_%": {"Kr and Rh at 400 eV": 6.3, "Kr and Rh_pv at 400 eV": 6.2, "Kr_GW and Rh_sv_GW at 900 eV": 1.6}}, {"distance_Å": 2.0, "all_electrons_eV": 1.315, "VASP_eV": {"Kr and Rh at 400 eV": 1.418, "Kr and Rh_pv at 400 eV": 1.405, "Kr_GW and Rh_sv_GW at 900 eV": 1.329}}, {"distance_Å": 2.2, "all_electrons_eV": 0.139, "VASP_eV": {"Kr and Rh at 400 eV": 0.177, "Kr and Rh_pv at 400 eV": 0.179, "Kr_GW and Rh_sv_GW at 900 eV": 0.138}}]}, "notes_on_the_results": {"doubts": ["CCSD(T) isn't given at 2.2 Å, where its two bases seem to have ended in unlike determinants.", "At 2.6 Å a coupled-cluster amplitude is over 0.25, so one determinant describes the pair poorly, and MP2 and CCSD(T) are less sure there."]}, "run_times": ["a free atom's levels in PySCF, in r²SCAN and then Hartree–Fock, to choose its frozen core, 2 runs (1 atoms): 3 to 23 s each on 16 vCPUs (AMD EPYC, Intel Xeon).", "all-electron runs of a free atom in PySCF: a search of its configurations in r²SCAN, and then LDA, PBE0, ωB97M-V, Hartree–Fock, MP2 and CCSD(T), 2 runs (1 atoms): 10 to 159 s each on 16 vCPUs (AMD EPYC, Intel Xeon).", "all-electron runs of the pair at each distance in PySCF: a search of its configurations in r²SCAN, and then LDA, PBE0, ωB97M-V, Hartree–Fock, MP2 and CCSD(T) (2 atoms): 7,650 s on 32 vCPUs (Intel Xeon).", "a search of the pair's configurations, in all-electron Hartree–Fock in PySCF (2 atoms): 3,096 s on 16 vCPUs (AMD EPYC).", "all-electron runs of a free atom in PySCF, from each high-spin filling of its s and d orbitals: r²SCAN, LDA, PBE0, ωB97M-V, Hartree–Fock, MP2 and CCSD(T) (1 atoms): 159 s on 16 vCPUs (AMD EPYC).", "all-electron r²SCAN single points without spin in PySCF, of the pair and its atoms (2 atoms): 107 s on 16 vCPUs (AMD EPYC)."]}